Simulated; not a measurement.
{"formula": "KZnPO4", "space_group": "Pna2_1", "property": "large polarons", "method": {"name": "r²SCAN, by Fröhlich's model and Feynman's solution of it, from the band masses, the Born charges and the vibrations at Γ", "program": "dft", "known_error": "In our tests on six simple semiconductors and halides, the electrons' coupling lay within 20% of the value that follows from measurements in five (listed by Devreese, arXiv:cond-mat/0004497) and was half of it in CuCl (whose measured phonon we took from memory), and holes, edges of d or f bands and compounds of Pb, Bi or Po weren't tested."}, "notes": ["The remaining notes are on the crystal's structure and ground state.", "A real form can lie above another if it is made at high pressure or temperature. DFT can also misrank two forms, as r²SCAN puts rutile above anatase, and hcp Co above bcc.", "The gap in r²SCAN is typically 20 to 30% too narrow, by our tests."], "values": {"electron_frohlich_coupling": null, "electron_polaron_binding_meV": null, "electron_polaron_mass_m_e": null, "hole_frohlich_coupling": null, "hole_polaron_binding_meV": null, "hole_polaron_mass_m_e": null, "mean_longitudinal_polar_phonon_meV": null}, "structure": {"cell": {"a": 8.513, "b": 8.991, "c": 5.305}, "sites": [["K", "4a", 0.0029, 0.236, 0], ["Zn", "4a", 0.1965, 0.5845, 0.0092], ["P", "4a", 0.2087, 0.4238, 0.506], ["O", "4a", 0.0303, 0.4214, 0.48], ["O", "4a", 0.2178, 0.9366, 0.7398], ["O", "4a", 0.235, 0.7815, 0.1404], ["O", "4a", 0.2375, 0.0592, 0.1637]], "relaxed_in": "r²SCAN", "starting_structure": "a calculated one from the Materials Project"}, "ground_state": {"method": "r²SCAN", "program": "dft", "energy_above_hull_meV_per_atom": 10, "magnetic_order": "none"}, "notes_on_the_results": {"notes": ["A vibration at Γ is imaginary, at 41i cm⁻¹, so the crystal would distort. That vibration's kinetic energy is 84% O. The model can't be solved with that vibration. ε∞, which doesn't depend on the vibrations, is 2.49.", "The remaining notes are on the crystal's structure and ground state.", "The crystal lies 10 meV per atom above another structure of this formula, one from the Materials Project in space group P6_3."]}, "run_times": {"this_property": ["r²SCAN DFPT Γ-point phonons, permittivity and Born charges with their ground state (28 atoms, 24 k-points, further k-points of its own for the field's response): 89 s on 16 vCPUs (AMD EPYC).", "r²SCAN single point with band energies, 2 runs (28 atoms, 24 k-points): 22 s (bands at 56 k-points) and 73 s (bands at 197 k-points) on 16 vCPUs (AMD EPYC).", "r²SCAN single point with band energies (28 atoms, 24 k-points, bands at 1 k-point): 15 s on 4 vCPUs (AMD EPYC).", "Together these used 50 vCPU-minutes."]}}